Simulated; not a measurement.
{"formula": "Tl2MnCl6", "space_group": "Fm-3m", "property": "magnetocrystalline anisotropy and orbital moments", "method": {"name": "r²SCAN with spin–orbit coupling, in the projected form, by second variation", "program": "dft", "known_error": "On insulators with first-row d³ or high-spin d⁵ ions in our tests, it missed the measured anisotropy by up to 0.35 meV per magnetic atom. On eight of those in the DFT code, second variation missed by up to 0.13 meV, which was half of that crystal's measured value, and gave the wrong sign for one with a tiny anisotropy. r²SCAN has no unique form for spins that can tilt. On 60 random magnets with small cells, in the DFT code but with older PAW data and coarser k-meshes, the spin–orbit part in its multicollinear form, which we trust less, differed from the projected form's by a median of 21%, and had the other sign for 6. In the projected form, second variation came within 10% of self-consistent runs for 56 of the 58 of those that had both."}, "notes": ["Spin–orbit coupling is added to the collinear state by second variation. In r²SCAN the spin moments within atomic spheres are Mn ±2.88 μB. This calculation leaves out the U, so its moments and gap differ from the ground state's. Without spin–orbit coupling, and on a rough k-mesh, the gap is about 1.1 eV.", "The anisotropy is for 0 K, and includes the dipolar energy. We haven't tested the orbital moments against measurements.", "The remaining notes are on the crystal's structure and ground state.", "In our tests on five chlorides and bromides, the gap in r²SCAN with a U was up to 1.5 eV too narrow.", "r²SCAN+U+rVV10 can choose the wrong magnetic order, or give one to a crystal that really has none."], "caution": "Some of these results are doubtful; see the notes after them.", "values": {"anisotropy_constant_MJ_per_m3": -0.0054, "anisotropy_energy_meV_per_magnetic_atom": -0.0075, "easy_plane_at_right_angles_to": "c", "direction_is_clear_of_the_known_error": false, "orbital_moments_μB": {"spins along c": {"Mn": 0.003}, "spins along a": {"Mn": 0.003}}}, "structure": {"cell": {"a": 9.627}, "sites": [["Tl", "8c", 0.25, 0.25, 0.25], ["Mn", "4a", 0, 0, 0], ["Cl", "24e", 0.2374, 0, 0]], "relaxed_in": "r²SCAN+U+rVV10 (U = 1.7 eV on Mn)", "starting_structure": "a calculated one from the Alexandria database"}, "ground_state": {"method": "r²SCAN+U+rVV10", "program": "dft", "energy_above_hull_meV_per_atom": 46, "magnetic_order": "antiferromagnetic"}, "notes_on_the_results": {"notes": ["In the calculated order, spins are opposed in 2/3 of the Mn–Mn pairs at 6.81 Å and in none at 9.63 Å. The real crystal's pattern can be another.", "The spins come out lying in the plane at right angles to c. Along c they cost 0.0075 meV per magnetic atom more, so K = −0.0054 MJ/m³. K is less than semilocal functionals usually miss by in an insulator, so which direction is easier isn't settled. The order has less symmetry than the crystal, and this is for the domain whose spins are reversed by the shortest step along [011] and kept by that along [110].", "In meV per magnetic atom, the energy along a less that along c is made of −0.0011 from spin–orbit coupling in second variation and −0.0064 from the dipolar fields between the atoms (without a sample's shape). Half the change in each element's spin–orbit energy is Tl +0.0039, Mn +0.0022, Cl −0.0069. That splits what two elements cause together equally between them, and would add up to the first part if second order were exact.", "Orbital moments are means over a site's atoms, projected on orthogonalised (Löwdin) atomic orbitals, in second variation, and positive where parallel to the atom's spin.", "The elements' parts nearly cancel, so second variation may be far off a self-consistent result.", "The dipolar part is summed over the spin density of the run without spin–orbit coupling. It leaves out each atom's field on itself, taking an atom to be all the points that lie nearest to it.", "In its projected form, r²SCAN sees the spin density only along the direction that is being tested, so a tilt of the spins away from that direction has no exchange field.", "The finest k-mesh has 256 points, with a smearing of 0.05 eV. The directions are compared by their free energies at that smearing. The PAW data and the cutoff, of 528 eV, are the defaults of the DFT code."]}, "run_times": {"this_property": ["r²SCAN single point (18 atoms, 32 k-points, spin-polarised): 10 s on 4 vCPUs (Intel Xeon).", "NumPy and SciPy, dipolar sum over the spin density: 10 s on 4 vCPUs (Intel Xeon).", "r²SCAN single point with force-theorem magnetic anisotropy, continued from the converged state, 2 runs (18 atoms, 32 k-points, spin-polarised): 41 s and 90 s (256-point k-mesh for the non-self-consistent bands) on 4 vCPUs (Intel Xeon).", "Together these used 10 vCPU-minutes."]}}